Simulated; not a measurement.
{"formula": "SrGeO3", "space_group": "Pm-3m", "property": "the electronic and static permittivities, Born charges and optical vibrations at Γ", "method": {"name": "a repeat of the dielectric response, starting from the crystal as relaxed in r²SCAN", "program": "VASP 6.6.1", "run_in": "r²SCAN", "the_first_calculation_was_run_in": "r²SCAN", "as_run": ["VASP calculated the response to a field from finite fields, and the vibrations at Γ from displacements in r²SCAN, for the crystal as our DFT code relaxed it."], "by_quantity": ["birefringence: r²SCAN, of the electrons alone, at long wavelengths; in size", "refractive index: r²SCAN, of the electrons alone, at long wavelengths"], "the_first_calculation_in_general": "Perturbation theory gives the electronic permittivity and, except in most magnets, the Born charges. Where it can't take the ground state's functional, another stands in. Harmonic vibrations give the ions' part. Against measurements, r²SCAN's electronic permittivity was typically 5% off (HSE06's 2%), at worst 31% high or 66% low, and the top frequency 3%. Across 120 crystals, r²SCAN's static permittivity was typically 4% off below 20, and 21% above. Our DFT code gives the electrons' response and force constants. A repeat uses VASP. Our own scripts take slopes where runs give only forces or Berry phases, impose symmetry and sum rules, find the modes, and apply Gonze and Lee's formulas.", "caveats": ["VASP's response to a field is on a fixed k-mesh, and unlike our DFT code's has no test of its own error."]}, "notes": ["VASP calculated the response to a field from finite fields, and the vibrations at Γ from displacements in r²SCAN, for the crystal as our DFT code relaxed it.", "VASP's response to a field is on a fixed k-mesh, and unlike our DFT code's has no test of its own error. We set its finite fields up to 2.5 times as strong as those from which VASP warns of tunnelling."], "values": {"electronic_permittivity": 4.27, "static_permittivity": 19.6, "refractive_index": 2.065, "birefringence": 0, "lowest_optical_vibration_at_Γ_in_cm⁻¹": 181, "highest_vibration_at_Γ_without_the_longitudinal_shift_in_cm⁻¹": 626, "highest_vibration_at_Γ_with_the_longitudinal_shift_in_cm⁻¹": 756}, "structure": {"cell": {"a": 3.803}, "sites": [["Sr", "1a", 0, 0, 0], ["Ge", "1b", 0.5, 0.5, 0.5], ["O", "3c", 0, 0.5, 0.5]], "relaxed_in": "r²SCAN", "starting_structure": "a measured one from the Crystallography Open Database"}, "notes_on_the_results": {"notes": ["Electronic permittivity ε∞, with the ions held: 4.27. Well below the gap and above the vibrations, the mean gives a refractive index of 2.065.", "Born charges in e, as means over directions: Sr +2.56, Ge +4.50, O −2.35 (principal values −3.57, −1.75 and −1.75).", "Static permittivity, with the ions free and the cell held: 19.6. Of the 15.3 that the ions add to the mean, 11.1 comes from the vibration at 276 cm⁻¹ (kinetic energy 65% O and 35% Ge) and 3.18 from that at 181 cm⁻¹ (58% Sr, 26% Ge and 16% O). The polar vibrations' mean frequency, weighted by what each adds and taken over inverse squares, is 250 cm⁻¹.", "Optical vibrations at Γ, without the longitudinal shift, in cm⁻¹: 181* (×3), 276* (×3), 291 (×3), 626* (×3). Those marked * are infrared-active. The lowest one's kinetic energy is 58% Sr, 26% Ge and 16% O, and the highest one's 97% O. With the field that a long polar wave brings, the highest frequency in any direction is 756 cm⁻¹, and that vibration's kinetic energy is 86% O and 13% Ge."]}, "run_times": {"this_calculation": ["VASP, r²SCAN finite-field permittivity and Born charges with their ground state (5 atoms, 8×8×8 k-mesh): 20 min on 16 vCPUs (AMD EPYC).", "VASP, r²SCAN forces in one displaced cell for Γ phonons, 8 runs (5 atoms, 256 k-points): 22 to 31 s each on 16 vCPUs (AMD EPYC), summing to 3.4 min.", "Together these used 6.4 vCPU-hours."]}}